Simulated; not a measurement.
{"formula": "C26H32N4O8Zn", "space_group": "P-1", "property": "spin–orbit splittings at the band edges", "method": {"name": "r²SCAN with spin–orbit coupling", "program": "dft", "known_error": "In our tests on 11 semiconductors with no atom heavier than tellurium, r²SCAN's split-off energies were typically 5% under the measured ones (in Carrier and Wei, arXiv:cond-mat/0403409), while its gaps are usually too narrow, and its spin splittings have had only one test against measurement (Sakano et al., arXiv:1205.3005)."}, "notes": ["The bands, and so the gap, were made self-consistent with spin–orbit coupling, with no atom moved.", "The crystal has an inversion, which with time reversal keeps every level twofold, so no band's spins are split.", "Coordinates of k are in the reciprocal axes of the conventional cell.", "The remaining notes are on the crystal's structure and ground state.", "The gap in r²SCAN+rVV10 is typically 20 to 30% too narrow, by our tests."], "structure": {"cell": {"a": 8.346, "b": 8.918, "c": 9.899, "alpha": 67.62, "beta": 64.34, "gamma": 77.55}, "sites": [["N", "2i", 0.1267, 0.1559, 0.0273], ["N", "2i", 0.2562, 0.9481, 0.8419], ["H", "2i", 0.0164, 0.3804, 0.9312], ["H", "2i", 0.1029, 0.3761, 0.0679], ["H", "2i", 0.093, 0.4817, 0.3025], ["H", "2i", 0.1484, 0.8007, 0.7117], ["H", "2i", 0.1405, 0.085, 0.1318], ["H", "2i", 0.1417, 0.0734, 0.3505], ["H", "2i", 0.2114, 0.6004, 0.8026], ["H", "2i", 0.2646, 0.0114, 0.7287], ["H", "2i", 0.285, 0.2619, 0.7899], ["H", "2i", 0.2832, 0.7065, 0.9773], ["H", "2i", 0.349, 0.7527, 0.4164], ["H", "2i", 0.3938, 0.2283, 0.9187], ["H", "2i", 0.4266, 0.7536, 0.7744], ["H", "2i", 0.391, 0.9265, 0.9834], ["H", "2i", 0.4668, 0.2355, 0.5158], ["H", "2i", 0.5134, 0.0231, 0.7796], ["Zn", "1a", 0, 0, 0], ["C", "2i", 0.0275, 0.3088, 0.0445], ["C", "2i", 0.1271, 0.7899, 0.2813], ["C", "2i", 0.1578, 0.7168, 0.8229], ["C", "2i", 0.1863, 0.4847, 0.3505], ["C", "2i", 0.2164, 0.6319, 0.3517], ["C", "2i", 0.2448, 0.1802, 0.4238], ["C", "2i", 0.2739, 0.3427, 0.4156], ["C", "2i", 0.2916, 0.7749, 0.8565], ["C", "2i", 0.3025, 0.1765, 0.8971], ["C", "2i", 0.3348, 0.6357, 0.4149], ["C", "2i", 0.3795, 0.0125, 0.8738], ["C", "2i", 0.3973, 0.3491, 0.4731], ["C", "2i", 0.4325, 0.496, 0.4718], ["O", "2i", 0.0449, 0.7894, 0.2008], ["O", "2i", 0.1469, 0.9134, 0.3042], ["O", "2i", 0.1521, 0.186, 0.3418], ["O", "2i", 0.3039, 0.0532, 0.4968]], "relaxed_in": "r²SCAN+rVV10", "starting_structure": "a measured one from the Crystallography Open Database"}, "values": {"r²SCAN_gap_without_the_coupling_eV": 2.19, "r²SCAN_gap_with_the_coupling_eV": 2.19, "valence_top_at": "zone-boundary point k = (0.5, 0, 0.5)", "conduction_bottom_at": "zone-boundary point k = (0.5, 0.5, 0.5)", "valence_spin_splitting_meV": 0, "valence_spin_splitting_coefficient_α_eV_Å": 0, "conduction_spin_splitting_meV": 0, "conduction_spin_splitting_coefficient_α_eV_Å": 0}, "ground_state": {"method": "r²SCAN+rVV10", "program": "dft", "energy_above_hull_meV_per_atom": 139, "magnetic_order": "none"}, "notes_on_the_results": {"notes": ["Without the coupling, neither edge is a threefold level that lies clear of the other bands, so no split-off energy is given.", "The remaining notes are on the crystal's structure and ground state.", "Its volume ends 6% smaller than in the measured structure from which it began. The calculation leaves out thermal and zero-point expansion."]}, "run_times": {"this_property": ["r²SCAN single point, 2 runs (71 atoms): 11 s (18 k-points) and 26 s (72 k-points) on 16 vCPUs (AMD EPYC).", "r²SCAN single point with band energies, 3 runs (71 atoms, 18 k-points): from 17 s (bands at 15 k-points) to 44 s (bands at 98 k-points) on 16 vCPUs (AMD EPYC), summing to 79 s.", "r²SCAN+SOC single point with band energies (71 atoms, 18 k-points, with a search for the band edges over many further k-points): 34 s on 16 vCPUs (AMD EPYC).", "Together these used 40 vCPU-minutes."]}}